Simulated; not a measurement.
{"formula": "YCr2Si2", "space_group": "I4/mmm", "property": "phonon-limited electrical resistivity", "method": {"name": "An attempt at harmonic phonons and their coupling to each spin's electrons by linear response in PBEsol, without spin–orbit coupling, and then at the Boltzmann equation with the spins held as they came out, whose result our own script scales to the converged plasma energies", "program": "dft"}, "notes": ["Magnons and disorder of the spins are left out. They add to the resistivity and mix the two spins' currents, the more so the nearer the ordering temperature is, which isn't calculated here.", "These numbers are for spins that are held in order, which can itself make directions differ. If the real crystal orders only below 300 K, or not at all, then at 300 K its current isn't polarised, and any disordered moments may scatter more than the phonons do.", "It's in PBEsol since we don't run r²SCAN's linear response on magnets.", "The remaining notes are on the crystal's structure and ground state.", "r²SCAN can give a metal moments that are too large, or that the real one lacks, and can choose the wrong order.", "r²SCAN's large moments on Cr made several metals' volumes over 5% too large in our tests."], "caution": "Some of these results are doubtful; see the notes after them.", "values": {"resistivity_300K_microohm_cm": null}, "structure": {"cell": {"a": 3.981, "c": 10.702}, "sites": [["Y", "2a", 0, 0, 0], ["Cr", "4d", 0, 0.5, 0.25], ["Si", "4e", 0, 0, 0.3886]], "relaxed_in": "r²SCAN", "starting_structure": "a calculated one from the Materials Project"}, "ground_state": {"method": "r²SCAN", "program": "dft", "energy_above_hull_meV_per_atom": 0, "magnetic_order": "antiferromagnetic"}, "notes_on_the_results": {"notes": ["No value is given. PBEsol loses or turns 42% of its moments, so the response would be of another state than the ground state's. Either state may be the real one.", "The run's numbers follow all the same. They may be far off.", "The DFT code relaxed the crystal again in PBEsol, starting from the ground state's magnetic order, where its volume is 7.4% smaller. The moments within its atoms' spheres are 42% below the ground state's. Linear response gave its harmonic phonons and their coupling to each spin's electrons, on a mesh that stands for a supercell 12 Å wide.", "With the spins held as they came out, the Boltzmann equation gives a perfect crystal 47.6 μΩ cm from phonons at 300 K, as the inverse of its mean conductivity. It is 38.3 in the plane of a and b, and 92.2 along c. The mean free path, weighted by the current, is 6.29 nm.", "Carriers, in PBEsol: those of each spin have a plasma energy of 1.82 eV and 0.14 states per eV per atom, with λ = 0.27 and λ_tr = 0.28. λ_tr counts each collision by how much it turns the current.", "The two spins conduct alike along every direction, so the current isn't polarised.", "By Drude's formula, the resistivity is scaled from the plasma energies on the Fermi surface's mesh to the converged ones. On half as many points along each axis of that mesh, it differs by up to 2%. For any spin that carries much of the current, the full mesh's density of states is within 3% of the converged one. The phonons' own mesh wasn't refined. The phonons were calculated directly at none of the wavevectors that would double the primitive cell, so an instability there could be missed."], "on_the_method": {"known_error": "It leaves out magnons and disorder of the spins, and in our tests it gave 0.24 to 0.79 times the measured resistivities of seven magnets that are ordered at 300 K, and Fe's current a polarisation of 21%, against 77% measured in a film (arXiv:2412.20531). Those runs had passed the checks that this one failed."}}, "run_times": {"this_property": ["PBEsol single point, 2 runs (5 atoms, spin-polarised): 7 s (128 k-points) and 12 s (1,125 k-points) on 4 vCPUs (Intel Xeon).", "PBEsol relaxation (5 atoms, 512 k-points, spin-polarised, 6 steps): 15 s on 4 vCPUs (Intel Xeon).", "PBEsol DFPT electron–phonon coupling with its ground state and Boltzmann resistivity (5 atoms, 9×9×9 k-mesh, 3×3×3 q-mesh, 22×22×22 fine k- and q-mesh, spin-polarised): 13 min on 60 vCPUs (Intel Xeon).", "Together these used 13 vCPU-hours."]}}